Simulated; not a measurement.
{"formula": "Ba3MnS5", "space_group": "I4/mcm", "property": "band gap and magnetic moments under pressure", "method": {"name": "r²SCAN+rVV10, from cells of slightly less and more volume with the shape and atoms relaxed, at 0 K", "program": "dft", "known_error": "In our tests of r²SCAN on nine mostly stiff crystals without moments, the gap's dE/d ln V was on average 1.0 eV from the measured one and its dE/dP 7 meV per GPa, though a soft crystal's error per GPa can be many times that, and those tests say nothing of a magnet's slopes."}, "notes": ["The remaining notes are on the crystal's structure and ground state.", "Without a U, the gap in r²SCAN+rVV10 of a compound with moments on an open d shell can be several times too narrow.", "r²SCAN+rVV10 can choose the wrong magnetic order, or give one to a crystal that really has none."], "caution": "Some of these results are doubtful; see the notes after them.", "structure": {"cell": {"a": 8.316, "c": 13.889}, "sites": [["Ba", "4a", 0, 0, 0.25], ["Ba", "8h", 0.1626, 0.6626, 0], ["Mn", "4b", 0, 0.5, 0.25], ["S", "4c", 0, 0, 0], ["S", "16l", 0.1412, 0.6412, 0.3505]], "relaxed_in": "r²SCAN+rVV10", "starting_structure": "a calculated one from the Open Quantum Materials Database"}, "values": {"gap_slope_with_pressure_meV_per_GPa": -13.7, "gap_slope_with_log_volume_eV": 0.61, "least_direct_gap_slope_with_log_volume_eV": 0.77, "log_moment_slope_with_log_volume": 0.32, "hydrostatic_bulk_modulus_GPa": 44.4}, "ground_state": {"method": "r²SCAN+rVV10", "program": "dft", "energy_above_hull_meV_per_atom": 51, "band_gap_eV": 0.43, "magnetic_order": "antiferromagnetic"}, "notes_on_the_results": {"notes": ["With 2% less and more volume (steps of 0.02 in ln V), and the shape and atoms relaxed, in the same magnetic order, the pressure changes by +0.93 and −0.85 GPa, which is a bulk modulus of 44.4 GPa. Each 1% of volume changes a by 0.37% and c by 0.26%.", "The r²SCAN+rVV10 gap changes by −12 meV when squeezed and by +13 meV when stretched, so dE/d ln V is 0.61 eV and dE/dP is −13.7 meV per GPa.", "The least direct gap changes by −16 meV when squeezed and by +15 meV when stretched, so its dE/d ln V is 0.77 eV and its dE/dP is −17.4 meV per GPa.", "The integral of the spin density's size, which is 0.41 μB per atom, changes by −0.65% when squeezed and by +0.65% when stretched, so d ln m/d ln V is 0.32.", "A slope of under 1 eV in the volume is within the method's error, so even its sign is unsure."]}, "run_times": {"this_property": ["r²SCAN+rVV10 relaxation in a fixed cell, 5 runs (18 atoms, 75 k-points, spin-polarised): from 37 s (1 step) to 61 s (4 steps) on 16 vCPUs (Intel Xeon), summing to 3.9 min.", "r²SCAN+rVV10 single point with band energies, 3 runs (18 atoms, 75 k-points, spin-polarised): from 48 s (bands at 32 k-points) to 67 s (bands at 37 k-points) on 16 vCPUs (Intel Xeon), summing to 2.8 min.", "Together these used 1.8 vCPU-hours."]}}